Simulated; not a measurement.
{"molecule": "WO2(NMe2)", "what": "The cross section and rate for the ionisation of (dimethylamido)dioxotungsten by electrons, with its polarisability, in the gas", "formula": "C2H6NO2W", "ligands": {"NMe2": "dimethylamido"}, "about": "Each species is calculated as one molecule in vacuum, in its lowest form found. Molecules are chosen to fill series, and some have never been made.", "series": ["The ions of MO2(NMe2), in the gas", "The ions of WO2X, in the gas", "The ions of WOₙ(NMe2), in the gas", "The ions of WO2(NMe2)ₙ, in the gas"], "method": {"structure": "The lowest form found of the neutral, a doublet, from starts that the learned potential OrbMol-v2 proposed. It was relaxed in ωB97X-D3(BJ), in PySCF.", "cross_section": "The binary-encounter-Bethe (BEB) model of Kim and Rudd (Phys. Rev. A 50, 3954), a formula with no fitted constant, on the binding and kinetic energies of Hartree–Fock orbitals from PySCF 2.15.1. Those are in def2-TZVP. The level with the largest share (64%) of the orbital that ωB97X-D3(BJ)'s ion lacks is moved to ωB97M-V's vertical ionisation energy, as is any that lies above that, and the others keep Hartree–Fock's energies, which are often too deep. The rates depend strongly on those levels, so they're rougher than the peak. It's the total over all the ions that a collision gives, but leaves out excitation followed by autoionisation. Orbitals of like energies are listed together. Atoms beyond Ne have that basis uncontracted, and SBKJC core potentials, after Huo and Kim (Chem. Phys. Lett. 319, 576). Ionisation from those cores is left out.", "on_G₀W₀'s_levels": "The same sum, on ωB97X-D3(BJ)'s orbitals in that basis, with their binding energies from PySCF's G₀W₀ (density-fitted, by analytic continuation), and with no level moved. Each estimates a band of the photoelectron spectrum, without spin–orbit coupling, though beyond about 20 eV a real band often breaks up into satellites. Levels that DFT puts deeper than 40 eV only keep DFT's energies, and are marked so. A level's make-up is Löwdin's, in the free atoms' orbitals. Each spin has levels of its own, which only roughly stand for the ion's multiplets.", "dipole_and_polarisability": "ωB97M-V without its VV10 term, in PySCF, with all electrons in x2c-TZVPPall and diffuse functions. The polarisability is the electronic part alone, from the dipole in small static fields."}, "checks_against_measurements": ["On 1 measured peak cross section of a transition metal's compound, BEB on Hartree–Fock's levels is off by 0.30 Å² (2.0%), but that is too few to judge. BEB on G₀W₀'s levels is off by 9.7%.", "The rates, and the cross sections away from the peak, aren't checked.", "On 23 measured first photoelectron bands of transition metals' compounds (mostly closed shells), G₀W₀ is off by a mean of 0.25 eV (2.6%) and at most 0.7 eV, which passes the limit of 5% that was set beforehand. Their deeper levels aren't checked.", "On 16 measured polarisabilities (of hydrides, halides, three metallocenes and OsO4), ωB97M-V is off by a mean of 0.31 Å³ (3.6%), which passes the limit of 6% that was set beforehand, as do its trends. It had no case like this one, so this counts as unchecked."], "vertical_ionisation_energy_eV": {"ωB97M-V": 8.8, "PBE0-D3(BJ)": 8.73, "r²SCAN-D4": 8.67, "B2GP-PLYP-D3(BJ)": 8.49, "CCSD(T)": 8.59}, "Hartree–Fock_orbitals_[binding_eV,kinetic_eV,electrons]": [[10.1, 37.7, 1, "moved to the ionisation energy"], [11.0, 41.2, 1], [11.6, 42.2, 1], [12.2, 61.0, 1], [12.3, 46.6, 1], [12.8, 63.5, 1], [13.1, 53.8, 2], [13.7, 47.1, 1], [13.9, 56.2, 1], [14.6, 54.1, 1], [15.0, 48.5, 3], [15.0, 59.2, 1], [15.2, 34.8, 1], [15.3, 45.1, 1], [15.9, 27.9, 2], [16.0, 52.4, 2], [17.8, 35.6, 2], [18.1, 26.7, 2], [18.7, 32.1, 2], [24.0, 40.9, 2], [27.1, 37.3, 2], [32.4, 81.7, 1], [33.0, 67.3, 1], [33.3, 83.5, 1], [33.7, 57.9, 2], [34.3, 72.1, 1], [54.3, 51.4, 1], [55.9, 49.2, 2], [57.1, 49.4, 3], [96.4, 36.7, 2], [307.2, 435.9, 4], [424.8, 601.9, 2], [559.3, 794.6, 4]], "BEB_cross_section_Å²": {"10 eV": 0.0976, "12 eV": 0.321, "15 eV": 1.17, "20 eV": 3.79, "30 eV": 8.14, "50 eV": 12.1, "70 eV": 13.4, "100 eV": 13.5, "200 eV": 11.2, "500 eV": 6.86, "1000 eV": 4.23}, "its_peak": {"eV": 86, "Å²": 13.5}, "BEB_rate_coefficient_for_Maxwellian_electrons_m³_per_s": {"kT = 2 eV": {"value": 2.2e-16, "with_the_methods'_highest_and_lowest_ionisation_energies": [2.2e-16, 2.5e-16]}, "kT = 3 eV": {"value": 1.9e-15, "with_the_methods'_highest_and_lowest_ionisation_energies": [1.9e-15, 2e-15]}, "kT = 5 eV": {"value": 1.4e-14, "with_the_methods'_highest_and_lowest_ionisation_energies": [1.4e-14, 1.4e-14]}, "kT = 10 eV": {"value": 8e-14, "with_the_methods'_highest_and_lowest_ionisation_energies": [8e-14, 8.1e-14]}}, "on_G₀W₀'s_levels": {"G₀W₀_levels_[binding_eV,kinetic_eV,electrons,make-up]": [[8.8, 35.5, 1, "49% W 5d, 28% W 6s"], [10.2, 44.9, 2, "51% N 2p, 20% O 2p"], [10.8, 65.0, 2, "97% O 2p"], [11.3, 56.0, 2, "66% O 2p"], [12.0, 54.0, 2, "64% O 2p, 24% W 5d"], [12.7, 52.2, 2, "64% O 2p, 33% W 5d"], [13.0, 60.9, 2, "64% O 2p, 22% W 5d"], [13.2, 52.7, 2, "44% O 2p"], [14.0, 47.2, 2, "40% O 2p, 28% W 5d"], [14.3, 33.8, 2, "54% C 2p, 33% H 1s"], [15.0, 28.5, 2, "59% C 2p, 37% H 1s"], [16.4, 36.4, 2, "43% C 2p, 29% N 2p"], [16.7, 27.1, 2, "50% C 2p, 23% H 1s"], [17.1, 32.2, 2, "42% C 2p, 27% N 2p"], [21.3, 42.0, 2, "30% H 1s, 24% C 2s"], [24.0, 38.5, 2, "47% C 2s, 30% H 1s"], [27.2, 84.1, 2, "84% O 2s"], [27.9, 78.4, 2, "73% O 2s"], [28.7, 51.0, 2, "41% N 2s, 22% C 2s"], [50.1, 50.1, 3, "98% W 5p", "DFT's"], [50.7, 49.2, 3, "94% W 5p", "DFT's"], [86.0, 37.2, 2, "97% W 5s", "DFT's"], [281.1, 435.5, 4, "99% C 1s", "DFT's"], [393.5, 601.4, 2, "100% N 1s", "DFT's"], [522.8, 793.9, 4, "100% O 1s", "DFT's"]], "BEB_cross_section_Å²": {"10 eV": 0.101, "12 eV": 0.59, "15 eV": 2.11, "20 eV": 5.48, "30 eV": 10.4, "50 eV": 14.7, "70 eV": 15.9, "100 eV": 15.8, "200 eV": 13.0, "500 eV": 7.84, "1000 eV": 4.81}, "its_peak": {"eV": 81, "Å²": 16.0}, "BEB_rate_coefficient_for_Maxwellian_electrons_m³_per_s": {"kT = 2 eV": 3.6e-16, "kT = 3 eV": 3e-15, "kT = 5 eV": 2e-14, "kT = 10 eV": 1.1e-13}, "agreement": "Its first level, at 8.80 eV, is within 1% of ωB97M-V's vertical ionisation energy. Its peak is 18% above that on Hartree–Fock's levels, and its rate at kT = 3 eV is 56% above theirs."}, "in_ωB97M-V": {"dipole_moment_D": 5.75, "mean_polarisability_Å³": 12.0}, "atoms_in_ωB97X-D3(BJ)_Å": "W 0.000 0.000 0.000; O -0.809 -0.837 1.258; O -0.841 0.194 -1.481; C 2.697 0.176 -1.268; N 1.922 -0.119 -0.067; C 2.730 -0.680 1.012; H 3.194 -0.730 -1.633; H 2.048 0.559 -2.056; H 3.463 0.927 -1.047; H 3.226 -1.598 0.679; H 2.104 -0.915 1.874; H 3.497 0.038 1.320", "run_times": ["ωB97X-D3(BJ) relaxations of a neutral species, with its vibrations, and its single points in four functionals and with spin–orbit coupling, and its ions at that structure, its Hartree–Fock orbitals and its dipole in small fields, in PySCF (12 atoms): 1,303 s on 8 vCPUs (Intel Xeon).", "ωB97X-D3(BJ) single points of a neutral and its cation, with the neutral's Hartree–Fock orbitals and G0W0 levels, in PySCF (12 atoms): 112 s on 8 vCPUs (AMD EPYC)."]}